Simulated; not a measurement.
{"formula": "Ca5Au4Zn", "space_group": "P4/mmm", "property": "optical response and colour of a metal", "method": {"name": "r²SCAN", "program": "dft", "known_error": "In our tests on 21 metals, its reflectance near 633 nm missed the measured one by 4 percentage points in the median, but by 19 to 28 in copper, TiN and AuAl₂, and in an earlier test by 38 in VN."}, "notes": ["The spectrum is that of independent particles, without local fields or spin–orbit coupling. The free electrons' damping isn't calculated, but taken as 0.1 eV. The transitions between bands are smeared by 0.1 eV, and their lifetimes, which would smooth peaks and dips, are left out.", "A reflectance is a flat surface's at normal incidence, and the colour is that of its mirror reflection in daylight. They and ε are means over polarisations. The film is free-standing and has that mean ε, and the sunlight is AM1.5G. The sphere is far smaller than the wavelength, and a value for a range is a mean over photon energy. The dip is the lowest clear local minimum from 390 to 750 nm, and its place is only rough.", "r²SCAN puts the filled d bands of Au too high, so any transitions from them begin too low, in a true metal by some tenths of an eV.", "The lowest plasmon is taken as the first energy at which ε₁ rises through zero with an ε₂ under 2, or under 5 if that zero is sharp. The strongest peak of energy loss can lie far higher. Over 8 eV ε₁ often grazes zero, so the plasmon can be many eV wide, and another zero could have counted. Its energy hasn't been tested against measurement."], "structure": {"cell": {"a": 3.622, "c": 18.001}, "sites": [["Ca", "1a", 0, 0, 0], ["Ca", "2g", 0, 0, 0.1988], ["Ca", "2g", 0, 0, 0.3968], ["Au", "2h", 0.5, 0.5, 0.0992], ["Au", "2h", 0.5, 0.5, 0.2992], ["Zn", "1d", 0.5, 0.5, 0.5]], "relaxed_in": "r²SCAN", "starting_structure": "a calculated one from the Alexandria database"}, "values": {"unscreened_plasma_energy_of_free_electrons_eV": 6.26, "least_unscreened_plasma_energy_over_polarisations_eV": 6.04, "polarisation_of_plasmon_and_onset": "none, as they are those of the mean ε", "lowest_plasmon_eV": 10.88, "interband_onset_eV": null, "reflectance_percent": {"450 nm": 44, "550 nm": 41, "633 nm": 69, "650 nm": 72}, "permittivity_at_633_nm": {"ε1": -5.8, "ε2": 3.6}, "dip_in_reflectance": {"wavelength_nm": 520, "reflectance_percent": 33}, "interband_ε2": {"0.5 eV": 20, "0.75 eV": 8.9, "1 eV": 5.0, "1.25 eV": 3.9, "1.5 eV": 3.3, "2 eV": 3.1, "3 eV": 6.1, "5 eV": 5.2}, "plasmonic_quality_−ε1/ε2_at_633_nm": 1.6, "colour_CIELAB": {"L*": 73, "a*": 21, "b*": 4, "C*": 21}, "sunlight_absorbed_by_an_opaque_piece_percent": 29, "daylight_through_a_10_nm_film_percent": 61, "width_of_hyperbolic_range_eV": 0.0, "absorption_of_a_small_sphere_in_water_um2_per_um3": {"400 to 700 nm": 41, "700 to 1350 nm": 4.0}, "mean_interband_ε2_from_800_to_2500_nm": 7.1}, "ground_state": {"method": "r²SCAN", "program": "dft", "energy_above_hull_meV_per_atom": 53, "magnetic_order": "none"}, "notes_on_the_results": {"notes": ["The free electrons' plasma energy is 6.26 eV (6.4 across c and 6.0 along c). The mean ε₁ first rises through zero at 2.42 eV, but with an ε₂ of 5.7 that is too damped to count as a plasmon. The lowest zero that is sharp, or has little loss, is the plasmon at 10.88 eV.", "Up to 8 eV, the mean ε₂ of the transitions between bands has local peaks of 7.6 at 2.6 eV and 5.3 at 5.0 eV. It is already over 1 at 0.3 eV, the lowest energy that is looked at, so no onset is given. A clear window, in which it stays under 1 just above the plasmon, is looked for only where the plasmon lies under 5 eV.", "At 633 nm, depending on the polarisation, it reflects 66% across c and 75% along c, a contrast of 9 points.", "Between 0.5 and 5 eV, a small sphere of it in water absorbs with its most prominent peak at 2.11 eV, where its cross-section for each volume is 58 μm² per μm³ and ε is −4.5 + 3.4i for the polarisation that absorbs most. The sphere's plasmon needs ε₁ near −3.5 and a small ε₂.", "From 6.01 eV to 6.21 eV, ε₁ is negative for one polarisation and positive for another, and that is the widest of several such stretches. But to count as hyperbolic it has to be larger in size than ε₂ in both, and no such range is 0.05 eV wide. Within that stretch it comes nearest at 6.09 eV, where ε is −0.08 + 3.2i across c and 0.08 + 3.1i along c."]}, "run_times": {"this_property": ["r²SCAN single point with independent-particle optics (10 atoms, 288 k-points, 165 bands, k·p interpolation between the k-points): 2.0 min on 4 vCPUs (AMD EPYC)."]}}